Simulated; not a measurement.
{"formula": "Zr3Ta", "space_group": "Pmmn", "property": "electric field gradients and quadrupole couplings", "method": {"name": "r²SCAN", "program": "dft", "known_error": "In our tests on 74 crystals, 83 quadrupole couplings of various elements lay typically 10% from the measured ones, and within 25% four times in five, though small ones can be far off."}, "notes": ["The gradients are for atoms at rest. Vzz is the tensor's principal value of largest size. A coupling is the size of eQVzz/h, for the isotope's tabulated quadrupole moment Q (Stone, IAEA, INDC(NDS)-0833, 2021). A site's number counts its element's sites in the structure's order.", "Spin–orbit coupling is left out, which can move the gradients at and beside Ta. In our tests it moved some heavy elements' by next to nothing, and Bi's in Bi₂Se₃ by over half."], "caution": "Some of these results are doubtful; see the notes after them.", "values": {"sites": {"Zr1": {"Vzz_1e21_V_per_m2": -2.7, "asymmetry": 0.19, "isotope": "91Zr", "quadrupole_coupling_size_MHz": 11.5, "highest_NQR_line_MHz": 3.42}, "Zr2": {"Vzz_1e21_V_per_m2": 5.67, "asymmetry": 0.47, "isotope": "91Zr", "quadrupole_coupling_size_MHz": 24.2, "highest_NQR_line_MHz": 6.97}, "Ta": {"Vzz_1e21_V_per_m2": 6.19, "asymmetry": 0.82, "Vzz_axis": "along a", "isotope": "181Ta", "quadrupole_coupling_size_MHz": 474, "highest_NQR_line_MHz": 94.3}}}, "structure": {"origin_choice": 2, "cell": {"a": 4.747, "b": 7.192, "c": 5.103}, "sites": [["Zr", "2a", 0.25, 0.25, 0.1802], ["Zr", "4e", 0.25, 0.0023, 0.7111], ["Ta", "2b", 0.25, 0.75, 0.2022]], "relaxed_in": "r²SCAN", "starting_structure": "a calculated one from the Open Quantum Materials Database"}, "ground_state": {"method": "r²SCAN", "program": "dft", "energy_above_hull_meV_per_atom": 126, "magnetic_order": "none"}, "notes_on_the_results": {"notes": ["By Löwdin's projections, Ta's d orbitals hold 4.08 electrons, and dxy + dx²−y² − (dxz + dyz)/2 − dz² is −0.01, with z along the axis of Vzz. These counts move charge from anions to cations, so they compare only between sites with like neighbours, and to about 0.03 electron. A positive imbalance makes Vzz more positive, but uneven p orbitals, which aren't counted, often outweigh it.", "At Zr1 and Zr2, a coarser mesh of k-points may change the gradient by up to a quarter, or by 0.04 × 10²¹ V/m² where it is small.", "Where the asymmetry is near 1, Vzz's sign and axis say little."]}, "run_times": {"this_property": ["r²SCAN single point with electric field gradients, 2 runs (8 atoms): 14 s (1,080 k-points) and 16 s (2,288 k-points) on 16 vCPUs (Intel Xeon).", "r²SCAN single point (8 atoms, 490 k-points): 32 s on 4 vCPUs (Intel Xeon).", "Together these used 10 vCPU-minutes."]}}